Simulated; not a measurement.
{"property": "binding of a point defect to a dislocation", "host": "Si", "host_structure": "diamond-cubic", "dislocation": "perfect 60° dislocation", "burgers_vector": "1/2⟨110⟩, 3.85 Å long", "line": "⟨110⟩", "glide_plane": "{111}", "form": "glide set, with a 5/7 ring and its core atoms paired along the line (rings as seen along the line)", "defect": "interstitial He", "series": ["Interstitials at the perfect 60° dislocation (glide set) in Si, by defect", "Interstitial He at the dislocations of Si, by dislocation", "Interstitial He at the perfect 60° dislocation (glide set) in diamond-cubic elements, by host"], "definition": "The defect's energy in the perfect crystal less that at its best place found at the core, each over the same cell without it, so that a positive value means attraction. The defect is defined by the atoms added and removed, and may take any shape. The main value has the Fermi level at the middle of each method's own gap, and on each side the charge that HSE06 makes stable there, among those found. The cores' own bands keep their filling.", "cell": "A periodic cell of 576 atoms, 15.4 Å long along the line, has two straight dislocations of opposite sign. Each lies 18 Å from the nearest other, and the cell was strained to cancel its mean stress, except along the line. They were begun undissociated, and the cell is too small for widely split partials. One dislocation takes the defect.", "method": "Plane-wave PAW DFT in our DFT code, at 0 K, with no vibrations or spin–orbit coupling. Every run has a cutoff of 330 eV (the middle of its fade, and below the program's default for many elements) and Gaussian smearing of 0.01 eV. r²SCAN relaxed the structures, at its own lattice. The values in HSE06 and a dielectric-dependent r²SCAN hybrid (8.5% exact exchange, which is 1/ε∞ in r²SCAN) are single points on those. Each supercell's energy follows our DFT code's search for lower electronic states, magnetic ones included. The reference is a perfect supercell of 576 atoms with the same length along the line. Forces are under 0.02 eV/Å, at the k-point (¼, ¼, ¼). Charged cells have Kumagai and Oba's correction, with r²SCAN's static permittivity (a mean of 11.7), and the two cells are aligned by the potential at the atoms farthest from the cores. A charge counts only where our own test finds its carriers bound to the defect, and not spread through the cell or along a core. A carrier that only a hybrid's own relaxation would trap is missed.", "search": "At the core the learned potential PET-MAD made 96 relaxations, from unlike hollows and other places and from random leaps. At each charge of the main search another learned potential relaxed 76 starts. DFT relaxed 6 structures: the lowest of those, and at other charges its own lowest. The perfect crystal was searched likewise, with 2 in DFT.", "known_errors": "This kind of calculation missed its small check against measurements. In Si, r²SCAN binds neutral O 44% and neutral B 90% more strongly than measured, and neutral Au 53% more weakly, though measurements average over sites. A weaker check of sites, mostly against images of nitride alloys, passed with 9 of 10: in eight cases in GaN, AlN and diamond (four from one experiment) r²SCAN puts the solute on the observed side of the core, as its size alone would, and in GaN it picks the dislocation that gathers more Al, but not the one that gathers more Mg. Binding energies in other hosts, and the charge levels, are unchecked. In 15 repeats, a cell with 1.8 times the atoms changed r²SCAN's binding by 0.025 eV (3%) on average, and by up to 0.08 eV (20%) for a charged dopant in GaAs. In 5, a longer line changed it by 0.016 eV (1%) on average. In 29 random cases, two searches from different seeds, one twice as wide and neither with exchanges of atoms, gave main values within 0.05 eV in 25. For a vacancy and an interstitial in SiC they differed by 0.6 and 0.7 eV (19 and 66%). In 6 cases the energy at some charge differed by over 0.1 eV, so the other charges and the levels are less sure. On 67 bindings in 14 semiconductors, r²SCAN in VASP differed by 0.024 eV (2%) on average, and at most by 0.18 eV (43%), for Cu in InP. That leaves out five in which VASP ended in another spin state, and those in which it gave no value. In 58 tests of r²SCAN, PBEsol and RPBE on small cells, these settings gave forces within 0.5% of those at 600 eV with the default cores.", "doubts": ["Some of these results are doubtful; see the notes after them."], "charge": {"at_the_core": 0, "in_the_perfect_crystal": 0}, "binding_energy_eV": {"r²SCAN": 0.8, "HSE06": 0.76, "dielectric-dependent r²SCAN hybrid": 0.8}, "agreement": "All find attraction. They span 0.04 eV, or 5% of their mean size.", "by_charge": {"+2": {"r²SCAN at the core": "leaves holes in a band", "r²SCAN in the perfect crystal": "not calculated"}, "0": {"r²SCAN at the core": "11 Si at 2.73–3.26 Å, 0.0 μB", "r²SCAN in the perfect crystal": "10 Si at 2.40–2.74 Å, 0.0 μB", "binding_eV": {"r²SCAN": 0.8, "HSE06": 0.76}}, "−2": {"r²SCAN at the core": "leaves electrons in a band", "r²SCAN in the perfect crystal": "not calculated"}}, "charge_levels": {"about": "Transitions between the charges that count, in eV above the perfect crystal's valence edge, so with no shallow, hydrogen-like ones. HSE06 has only the charges that r²SCAN makes stable in or near its gap, at the core or in the crystal. The core's are given only within the window in which the clean core stays neutral, as judged by the clean array's bands and by opening a bond to trap two carriers.", "r²SCAN": {"crystal's_gap": 0.77, "in_the_perfect_crystal": "none found", "window": [0.21, 0.34], "at_the_core": "none found", "binding_eV_with_the_Fermi_level_at_the_window's_ends": [0.8, 0.8]}, "HSE06": {"crystal's_gap": 1.15, "in_the_perfect_crystal": "none found", "window": [0.23, 0.73], "at_the_core": "none found", "binding_eV_with_the_Fermi_level_at_the_window's_ends": [0.76, 0.76]}}, "by_place": {"about": "r²SCAN's binding at each unlike place that it relaxed, with the charge 0 there and in the perfect crystal.", "columns": ["x from the core's middle (Å)", "y", "the clean site's volume (% over the crystal's)", "nearest atoms", "binding (eV)"], "rows": [[-0.4, -0.9, 6.6, "11 Si at 2.73–3.26 Å", 0.8], [0.4, -1.9, 9.1, "10 Si at 2.52–3.13 Å", 0.52], [0.5, -1.9, 6.7, "11 Si at 2.59–3.19 Å", 0.49], [-0.1, -1.5, 5.2, "7 Si at 2.39–2.89 Å", 0.2]]}, "structures_in_r²SCAN": {"about": "Of the main states. Atoms are given in Å from the guest, with z along the line, and at the core y normal to {111}. The crystal's nearest neighbours are 2.36 Å apart. An interstitial's clean site is the six nearest atoms of the clean cell. A Löwdin charge depends on its basis, and suits only a comparison of the two places.", "clean_core": {"period_ang": 7.7, "in_7.70_ang_of_line": {"rings_of_3_4_5_or_7_atoms": {"5": 5, "7": 6}, "atoms_without_their_four_usual_neighbours": {}}, "shortest_and_longest_bonds_ang": {"Si–Si": [2.28, 2.54]}, "least_and_greatest_bond_angle_deg": [91, 138]}, "at_the_core": {"ang_from_the_core's_middle": 1.0, "side": "away from the extra half-plane (stretched)", "clean_site's_Voronoi_volume_percent_over_the_crystal's": 6.6, "electron's_potential_energy_at_the_clean_site_over_the_far_atoms'_eV": -0.16, "nearest_atoms": "11 Si at 2.73–3.26 Å", "host_atoms_that_moved_over_0.3_bonds": 0, "Lowdin_charge_e": 0.03, "moment_added_to_the_cell_muB": 0.0, "atoms": ["He 0.00 0.00 0.00", "Si -1.96 0.19 1.89", "Si -0.11 -2.83 0.15", "Si 2.02 1.23 -1.59", "Si -1.99 0.21 -2.07", "Si 2.89 0.20 0.36", "Si -0.10 1.39 2.60", "Si -0.13 1.42 -2.69", "Si -1.40 -2.11 -1.83", "Si 2.32 -2.14 0.35", "Si -3.09 0.99 -0.14", "Si -1.40 -2.13 2.03", "Si 2.17 1.15 2.38", "Si -0.47 3.48 1.50"]}, "in_the_perfect_crystal": {"nearest_atoms": "10 Si at 2.40–2.74 Å", "host_atoms_that_moved_over_0.3_bonds": 0, "Lowdin_charge_e": 0.06, "moment_added_to_the_cell_muB": 0.0, "relaxation_volume_from_the_cell's_pressure_ang3": 4.4, "atoms": ["He 0.00 0.00 0.00", "Si 2.27 0.80 0.00", "Si -1.13 0.80 -1.96", "Si -1.13 0.80 1.96", "Si 0.00 -2.41 0.00", "Si 1.12 1.58 -1.93", "Si 1.12 1.58 1.93", "Si 2.23 -1.58 0.00", "Si -1.12 -1.58 -1.93", "Si -1.12 -1.58 1.93", "Si -2.23 1.58 0.00"]}}, "notes_on_the_results": {"doubts": ["In r²SCAN the clean cell would itself take up charge at that Fermi level, so the neutral line isn't the true reference there."]}, "run_times": ["r²SCAN relaxation of the host alone in the dipole's cell, with a search for lower electronic states, in our DFT code (576 atoms): 521 s on 32 vCPUs (Intel Xeon).", "a search of a defect's sites and shapes, with the learned potential PET-MAD, 2 runs (576 atoms): 179 to 503 s each on 16 vCPUs (AMD EPYC).", "r²SCAN relaxation of the defect in the dipole's cell, with a search for lower electronic states, in our DFT code, 6 runs (577 atoms): 26 to 27 s each on one H100.", "relaxations with a learned potential, and not DFT, 6 runs (577 atoms): 8 to 20 s each on one shared H100.", "HSE06 single point of the defect in the dipole's cell, with a search for lower electronic states, in our DFT code (577 atoms): 47 s on one H100.", "HSE06 single point of the host alone in the dipole's cell, with a search for lower electronic states, in our DFT code (576 atoms): 46 s on one H200.", "r²SCAN relaxation of carriers that the clean core traps, in the dipole's cell, with a search for lower electronic states, in our DFT code, 2 runs (576 atoms): 480 to 506 s each on 32 vCPUs (AMD EPYC).", "dielectric-dependent r²SCAN hybrid single point of the defect in the dipole's cell, with a search for lower electronic states, in our DFT code (577 atoms): 60 s on one H100.", "dielectric-dependent r²SCAN hybrid single point of the host alone in the dipole's cell, with a search for lower electronic states, in our DFT code (576 atoms): 60 s on one H200.", "r²SCAN relaxation of the host alone in the perfect supercell, with a search for lower electronic states, in our DFT code (576 atoms): 321 s on 32 vCPUs (AMD EPYC).", "r²SCAN relaxation of the defect in the perfect supercell, with a search for lower electronic states, in our DFT code, 2 runs (577 atoms): 25 to 29 s each on one H100.", "HSE06 single point of the defect in the perfect supercell, with a search for lower electronic states, in our DFT code (577 atoms): 46 s on one H100.", "HSE06 single point of the host alone in the perfect supercell, with a search for lower electronic states, in our DFT code (576 atoms): 47 s on one H100.", "dielectric-dependent r²SCAN hybrid single point of the defect in the perfect supercell, with a search for lower electronic states, in our DFT code (577 atoms): 60 s on one H100.", "dielectric-dependent r²SCAN hybrid single point of the host alone in the perfect supercell, with a search for lower electronic states, in our DFT code (576 atoms): 56 s on one H200."]}